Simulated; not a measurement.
{"formula": "FrBiO3", "space_group": "R-3", "property": "refractive index and optical absorption", "method": {"name": "r²SCAN by independent particles, moved to HSE06's gap, without excitons, local fields, phonons or spin–orbit coupling", "program": "dft", "known_error": "In our tests on 54 crystals with direct gaps over 1.2 eV, it missed the refractive index measured below the gap by 3% on average, while Abbe numbers were about a quarter too high, and absorption near the edge was often only half the measured."}, "notes": ["If p, d or f levels of Bi form a band edge, spin–orbit coupling mixes them, which can brighten a weak or forbidden transition, though not one that parity forbids, and can shrink the spread between polarisations.", "The onsets share the error of HSE06's gap. In our tests on 150 semiconductors to which it gave 1 to 4 eV, HSE06 missed the measured gap by 0.3 eV on average, and was up to about 1 eV too narrow in ionic ones.", "The remaining notes are on the crystal's structure and ground state.", "Nearly all the compounds of Fr from which the hull is built are copies of like elements' compounds, so a missing competing phase is likelier than usual.", "The gap in r²SCAN is typically 20 to 30% too narrow, by our tests."], "caution": "Some of these results are doubtful; see the notes after them.", "structure": {"cell": {"a": 5.797, "c": 22.419}, "sites": [["Fr", "6c", 0, 0, 0.1263], ["Bi", "6c", 0, 0, 0.3341], ["O", "18f", 0.002, 0.4183, 0.9448]], "relaxed_in": "r²SCAN", "starting_structure": "a guess, made by putting other elements into another crystal's structure, with its cell estimated from like compounds, by learned potentials and a fit to DFT's volumes"}, "values": {"refractive_index_at_long_wavelengths": 1.98, "electronic_permittivity": 3.92, "refractive_index_at_589_nm": 2.11, "refractive_index_at_589_nm_by_polarisation": {"across c": 2.13, "along c": 2.05}, "birefringence_at_long_wavelengths": 0.051, "birefringence_at_589_nm": 0.084, "abbe_number": null, "onset_of_direct_absorption_at_1_per_μm_eV": 2.63, "onset_above_band_gap_eV": 0.32, "onset_of_direct_absorption_at_10_per_μm_eV": 3.03, "direct_absorption_at_589_nm_per_μm": 0, "efficiency_of_an_ideal_solar_cell_0.5_μm_thick_by_direct_absorption_percent": 9.3}, "ground_state": {"method": "r²SCAN", "program": "dft", "energy_above_hull_meV_per_atom": 0, "magnetic_order": "none"}, "notes_on_the_results": {"notes": ["Every transition is moved up by 0.79 eV, which makes the least direct gap 2.38 eV, as in HSE06. The band gap in HSE06 is 2.31 eV, and without phonons nothing is absorbed between the two.", "The transition across r²SCAN's least direct gap, at Γ, is weak: its Kane energy 2|p|²/m is 0.04 eV, as a mean over polarisations (0.06 across c and 0.00 along c). That is summed over the 2 transitions within about 0.03 eV of the lowest. The first transition at that point whose mean Kane energy is 1 eV or more lies 0.47 eV higher.", "Some polarisation reaches 1 per μm at 2.55 eV, and at 2.64 eV all of them do, a spread of 0.10 eV. By axis, it is first reached at 2.64 eV across c and 2.55 eV along c.", "Up to 9 eV, the mean ε₂, smoothed by 0.1 eV, has peaks of 2.6 at 3.8 eV, 1.8 at 6.0 eV, 4.0 at 7.3 eV and 4.4 at 8.5 eV.", "The mean index rises by 0.1717 from 656 to 486 nm, for an Abbe number of 6.4, which doesn't count, since the crystal absorbs at or near those wavelengths.", "Sunlight (AM1.5G) offers 8.8 mA/cm² above the band gap of 2.31 eV, of which a film 500 nm thick on a mirror, with no reflection at its front, absorbs 5.1 by direct transitions. With only the radiative loss of a perfect absorber with that gap, a film's efficiency would be 9.3%.", "Spin–orbit coupling, which is left out, narrows the least direct gap by 0.07 eV, and may move the onsets by as much."]}, "run_times": {"this_property": ["HSE06 single point with band energies (10 atoms, 81 k-points, bands at 4 k-points): 46 s on 16 vCPUs (Intel Xeon).", "r²SCAN single point with independent-particle optics, 2 runs (10 atoms, 81 k-points): 25 s (1 k-point for the optics, 17 empty bands) and 6.3 min (42 empty bands, k·p interpolation between the k-points) on 4 vCPUs (Intel Xeon).", "Together these used 39 vCPU-minutes."]}}